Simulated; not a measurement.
{"formula": "Cu3NiO(PO4)2", "space_group": "P2_1/c", "property": "vacancy", "of": {"defect": "Ni vacancy", "charge": 0}, "method": {"name": "r²SCAN+U (U = 2.4 eV on Ni) supercell, relaxed in a fixed cell", "program": "dft", "known_error": ""}, "notes": ["It is in an antiferromagnetic supercell of 120 atoms that repeats every 9.8 Å.", "With a U, the energy of elemental Ni has a shift that is fitted to measured formation enthalpies.", "In the compound the chemical potential of Ni is at most its element's, and wherever it is lower, the vacancy costs less by as much.", "Only the neutral defect was calculated, though in a crystal with a gap a charged one may cost less.", "The remaining notes are on the crystal's structure and ground state.", "r²SCAN binds monovalent Cu in oxides too weakly against divalent Cu and the metal, by about 0.1 eV for each Cu atom in our test against measurement. So it makes Cu₂O unstable against CuO and Cu, though the real one is stable.", "r²SCAN+U can choose the wrong magnetic order, or give one to a crystal that really has none."], "caution": "Some of these results are doubtful; see the notes after them.", "values": {"formation_energy_with_its_atom_put_in_its_element_eV": 4.63, "element_as": "Ni's fitted energy", "change_of_net_moment_muB": 2.0}, "structure": {"cell": {"a": 8.204, "b": 9.85, "c": 9.764, "beta": 126.4}, "sites": [["Cu", "4e", 0.0761, 0.0495, 0.4006], ["Cu", "4e", 0.2592, 0.1883, 0.2515], ["Cu", "4e", 0.4211, 0.6077, 0.876], ["Ni", "4e", 0.2684, 0.6456, 0.5018], ["P", "4e", 0.0323, 0.1573, 0.8638], ["P", "4e", 0.389, 0.5981, 0.2474], ["O", "4e", 0.0033, 0.7527, 0.2841], ["O", "4e", 0.1076, 0.0181, 0.8519], ["O", "4e", 0.1642, 0.5617, 0.1089], ["O", "4e", 0.1664, 0.636, 0.6548], ["O", "4e", 0.1792, 0.2354, 0.0291], ["O", "4e", 0.3201, 0.0618, 0.4212], ["O", "4e", 0.4146, 0.6784, 0.3943], ["O", "4e", 0.4499, 0.6911, 0.1551], ["O", "4e", 0.486, 0.5307, 0.6958]], "relaxed_in": "r²SCAN+U (U = 2.4 eV on Ni)", "starting_structure": "a calculated one from the Materials Project"}, "ground_state": {"method": "r²SCAN+U", "program": "dft", "energy_above_hull_meV_per_atom": 5, "magnetic_order": "antiferromagnetic"}, "notes_on_the_results": {"notes": ["Relaxing moves the nearest atoms: 6 O by 0.07 to 0.37 Å outwards. The distances that shorten by 0.4 Å or more, to under 3.6 Å, are 1 Cu–O from 2.51 to 2.07 Å and 1 O–O from 3.67 to 3.15 Å.", "The crystal's gap in r²SCAN+U is 1.16 eV, and the vacancy leaves 1.0 empty states in it, about 0.6 eV above the valence band, and 2.0 empty states about 0.2 eV above the valence band.", "If Ni's charge in the crystal is +2, as was assumed, its vacancy leaves two holes. A U can hold them on single atoms, so relaxations were started with them on chosen atoms, and with none chosen. In the lowest, no single atom with a U takes up much of them. Every start ended in that state. No start put a lone hole on a single anion. Other placements may be lower.", "A learned potential (PET-OMat) gave DFT its first guess, and found no other low minimum by pushing the atoms around this vacancy. Two further starting structures for DFT had a new bond between two of the vacancy's anions. Those gave no clearly lower form. Also relaxed: the same site from a starting structure with bonded anions, 0.11 eV higher (its largest move is O's 0.42 Å and its shortest new contact is Cu–O at 2.07 Å).", "The remaining notes are on the crystal's structure and ground state.", "The crystal has moments on Cu, which has no U, and in our tests on such compounds the gap in r²SCAN+U was typically a third of HSE06's."]}, "run_times": {"this_property": ["The learned potential PET-OMat, relaxations of a supercell with a vacancy (119 atoms, 1 defect position): 2.7 min on 16 vCPUs (Intel Xeon).", "r²SCAN+U relaxation in a fixed cell, 10 runs (4 k-points, spin-polarised): from 1.7 min (120 atoms, 6 steps) to 3.0 min (119 atoms, 9 steps) on 16 vCPUs (AMD EPYC), summing to 24 min.", "r²SCAN+U single point, 4 runs (spin-polarised): from 22 s (60 atoms, 8 k-points) to 3.3 min (119 atoms, 18 k-points) on 16 vCPUs (AMD EPYC), summing to 7.8 min.", "Together these used 9.1 vCPU-hours.", "Its runs, timed or not, include those on the perfect crystal, but not any shared ones behind its element's energy."]}}